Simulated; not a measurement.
{"formula": "C20H28CuN10O8", "space_group": "P-1", "property": "electric field gradients and quadrupole couplings", "method": {"name": "r²SCAN+rVV10", "program": "dft", "known_error": "In our tests on 74 crystals, none a known magnet or with a U, 83 quadrupole couplings lay typically 10% from the measured ones, but small ones can be far off, and in four salts with nearly degenerate d orbitals Fe's Mössbauer splittings were mostly 1.6 to 3 times too large."}, "notes": ["The gradients are for atoms at rest. Vzz is the tensor's principal value of largest size. A coupling is the size of eQVzz/h, for the isotope's tabulated quadrupole moment Q (Stone, IAEA, INDC(NDS)-0833, 2021). A site's number counts its element's sites in the structure's order.", "The gradients are those of the magnetic state, whose order, uneven filling of the orbitals or slight distortion can give a site a gradient or an asymmetry that the structure's symmetry forbids. Where it makes a site's atoms differ, the largest is given. An NQR line leaves out the hyperfine field of that order, which would split it.", "Our tests had no ²H, and no ¹⁴N in a molecule. Where water or a CH₃, NH₃ or NH₄ group turns, a measured coupling is an average, and can be far smaller.", "The remaining notes are on the crystal's structure and ground state.", "Without a U, the gap in r²SCAN+rVV10 of a compound with moments on an open d shell can be several times too narrow.", "r²SCAN+rVV10 can choose the wrong magnetic order, or give one to a crystal that really has none."], "caution": "Some of these results are doubtful; see the notes after them.", "values": {"sites": {"Cu": {"Vzz_1e21_V_per_m2": -7.43, "asymmetry": 0.07, "Vzz_axis": "at 88° to its shortest bond (to N)", "isotope": "63Cu", "quadrupole_coupling_size_MHz": 39.5, "highest_NQR_line_MHz": 19.8}, "C1": {"Vzz_1e21_V_per_m2": -2.21, "asymmetry": 0.05}, "C2": {"Vzz_1e21_V_per_m2": -2.5, "asymmetry": 0.54}, "C3": {"Vzz_1e21_V_per_m2": -2.3, "asymmetry": 0.13}, "C4": {"Vzz_1e21_V_per_m2": 3.68, "asymmetry": 0.29}, "C5": {"Vzz_1e21_V_per_m2": -2.2, "asymmetry": 0.11}, "C6": {"Vzz_1e21_V_per_m2": 3.53, "asymmetry": 0.23}, "C7": {"Vzz_1e21_V_per_m2": 3.58, "asymmetry": 0.19}, "C8": {"Vzz_1e21_V_per_m2": -2.13, "asymmetry": 0.09}, "C9": {"Vzz_1e21_V_per_m2": -2.25, "asymmetry": 0.65}, "C10": {"Vzz_1e21_V_per_m2": 3.65, "asymmetry": 0.3}, "O1": {"Vzz_1e21_V_per_m2": 21.3, "asymmetry": 0.91, "isotope": "17O", "quadrupole_coupling_size_MHz": 13.2, "highest_NQR_line_MHz": 3.55}, "O2": {"Vzz_1e21_V_per_m2": 21.7, "asymmetry": 0.84, "isotope": "17O", "quadrupole_coupling_size_MHz": 13.5, "highest_NQR_line_MHz": 3.65}, "O3": {"Vzz_1e21_V_per_m2": 21.7, "asymmetry": 0.91, "isotope": "17O", "quadrupole_coupling_size_MHz": 13.4, "highest_NQR_line_MHz": 3.61}, "O4": {"Vzz_1e21_V_per_m2": -18.7, "asymmetry": 0.94, "isotope": "17O", "quadrupole_coupling_size_MHz": 11.5, "highest_NQR_line_MHz": 3.08}, "N1": {"Vzz_1e21_V_per_m2": -4.43, "asymmetry": 0.6, "isotope": "14N", "quadrupole_coupling_size_MHz": 2.19, "highest_NQR_line_MHz": 1.97}, "N2": {"Vzz_1e21_V_per_m2": -4.7, "asymmetry": 0.12, "isotope": "14N", "quadrupole_coupling_size_MHz": 2.32, "highest_NQR_line_MHz": 1.81}, "N3": {"Vzz_1e21_V_per_m2": -0.27, "asymmetry": 0.74, "isotope": "14N", "quadrupole_coupling_size_MHz": 0.131, "highest_NQR_line_MHz": 0.123}, "N4": {"Vzz_1e21_V_per_m2": -4.26, "asymmetry": 0.67, "isotope": "14N", "quadrupole_coupling_size_MHz": 2.11, "highest_NQR_line_MHz": 1.93}, "N5": {"Vzz_1e21_V_per_m2": -4.69, "asymmetry": 0.12, "isotope": "14N", "quadrupole_coupling_size_MHz": 2.32, "highest_NQR_line_MHz": 1.81}, "H1": {"Vzz_1e21_V_per_m2": 2.87, "asymmetry": 0.1, "isotope": "2H", "quadrupole_coupling_size_MHz": 0.198, "highest_NQR_line_MHz": 0.153}, "H2": {"Vzz_1e21_V_per_m2": 2.82, "asymmetry": 0.11, "isotope": "2H", "quadrupole_coupling_size_MHz": 0.195, "highest_NQR_line_MHz": 0.151}, "H3": {"Vzz_1e21_V_per_m2": 2.8, "asymmetry": 0.1, "isotope": "2H", "quadrupole_coupling_size_MHz": 0.193, "highest_NQR_line_MHz": 0.15}, "H4": {"Vzz_1e21_V_per_m2": 2.53, "asymmetry": 0.07, "isotope": "2H", "quadrupole_coupling_size_MHz": 0.175, "highest_NQR_line_MHz": 0.134}, "H5": {"Vzz_1e21_V_per_m2": 2.77, "asymmetry": 0.11, "isotope": "2H", "quadrupole_coupling_size_MHz": 0.191, "highest_NQR_line_MHz": 0.149}, "H6": {"Vzz_1e21_V_per_m2": 2.7, "asymmetry": 0.08, "isotope": "2H", "quadrupole_coupling_size_MHz": 0.186, "highest_NQR_line_MHz": 0.143}, "H7": {"Vzz_1e21_V_per_m2": 2.95, "asymmetry": 0.09, "isotope": "2H", "quadrupole_coupling_size_MHz": 0.204, "highest_NQR_line_MHz": 0.157}, "H8": {"Vzz_1e21_V_per_m2": 2.71, "asymmetry": 0.07, "isotope": "2H", "quadrupole_coupling_size_MHz": 0.188, "highest_NQR_line_MHz": 0.144}, "H9": {"Vzz_1e21_V_per_m2": 2.58, "asymmetry": 0.06, "isotope": "2H", "quadrupole_coupling_size_MHz": 0.179, "highest_NQR_line_MHz": 0.137}, "H10": {"Vzz_1e21_V_per_m2": 2.62, "asymmetry": 0.06, "isotope": "2H", "quadrupole_coupling_size_MHz": 0.181, "highest_NQR_line_MHz": 0.138}, "H11": {"Vzz_1e21_V_per_m2": 2.96, "asymmetry": 0.08, "isotope": "2H", "quadrupole_coupling_size_MHz": 0.204, "highest_NQR_line_MHz": 0.157}, "H12": {"Vzz_1e21_V_per_m2": 2.67, "asymmetry": 0.07, "isotope": "2H", "quadrupole_coupling_size_MHz": 0.184, "highest_NQR_line_MHz": 0.142}, "H13": {"Vzz_1e21_V_per_m2": 2.58, "asymmetry": 0.06, "isotope": "2H", "quadrupole_coupling_size_MHz": 0.178, "highest_NQR_line_MHz": 0.136}, "H14": {"Vzz_1e21_V_per_m2": 2.58, "asymmetry": 0.07, "isotope": "2H", "quadrupole_coupling_size_MHz": 0.178, "highest_NQR_line_MHz": 0.137}}}, "structure": {"cell": {"a": 8.407, "b": 8.717, "c": 10.203, "alpha": 83.81, "beta": 66.08, "gamma": 61.66}, "sites": [["Cu", "1a", 0, 0, 0], ["C", "2i", 0.0623, 0.0424, 0.691], ["C", "2i", 0.1083, 0.1399, 0.5823], ["C", "2i", 0.1087, 0.2286, 0.7766], ["C", "2i", 0.2062, 0.3762, 0.5539], ["C", "2i", 0.2809, 0.6192, 0.9046], ["C", "2i", 0.4182, 0.3163, 0.5287], ["C", "2i", 0.4011, 0.7353, 0.3276], ["C", "2i", 0.4385, 0.7706, 0.8524], ["C", "2i", 0.4225, 0.402, 0.1825], ["C", "2i", 0.4401, 0.6843, 0.1764], ["O", "2i", 0.1109, 0.3713, 0.085], ["O", "2i", 0.1439, 0.2208, 0.265], ["O", "2i", 0.1985, 0.0936, 0.0678], ["O", "2i", 0.4136, 0.3488, 0.6633], ["N", "2i", 0.062, 0.0999, 0.8115], ["N", "2i", 0.1369, 0.2571, 0.638], ["N", "2i", 0.1511, 0.2289, 0.1389], ["N", "2i", 0.254, 0.7817, 0.9079], ["N", "2i", 0.4752, 0.5044, 0.8511], ["H", "2i", 0.0242, 0.9401, 0.6924], ["H", "2i", 0.1217, 0.1395, 0.4727], ["H", "2i", 0.1235, 0.301, 0.8463], ["H", "2i", 0.1109, 0.5078, 0.6118], ["H", "2i", 0.1675, 0.5801, 0.9378], ["H", "2i", 0.1941, 0.3764, 0.4516], ["H", "2i", 0.2639, 0.4648, 0.2203], ["H", "2i", 0.3046, 0.7493, 0.1587], ["H", "2i", 0.2975, 0.6951, 0.4091], ["H", "2i", 0.3354, 0.8783, 0.344], ["H", "2i", 0.4574, 0.8854, 0.8468], ["H", "2i", 0.4541, 0.2769, 0.9011], ["H", "2i", 0.4794, 0.3891, 0.447], ["H", "2i", 0.5106, 0.1763, 0.4892]], "relaxed_in": "r²SCAN+rVV10", "starting_structure": "a measured one from the Crystallography Open Database"}, "ground_state": {"method": "r²SCAN+rVV10", "program": "dft", "energy_above_hull_meV_per_atom": 336, "magnetic_order": "ferromagnetic", "kind_of_order_is_decided_in_this_method": false}, "notes_on_the_results": {"notes": ["By Löwdin's projections, Cu's d orbitals hold 9.31 electrons, and dxy + dx²−y² − (dxz + dyz)/2 − dz² is −0.58, with z along the axis of Vzz. These counts move charge from anions to cations, so they compare only between sites with like neighbours, and to about 0.03 electron. A positive imbalance makes Vzz more positive, but uneven p orbitals, which aren't counted, often outweigh it.", "Where the asymmetry is near 1, Vzz's sign and axis say little.", "The remaining notes are on the crystal's structure and ground state.", "Its volume ends 6% smaller than in the measured structure from which it began. The calculation leaves out thermal and zero-point expansion.", "The magnetic order is undecided, since the lowest states are too close to rank with confidence. The spins lie 8.4 Å or more apart and hardly couple, so they would be paramagnetic at all but the lowest temperatures."]}, "run_times": {"this_property": ["r²SCAN+rVV10 single point with electric field gradients (67 atoms, 80 k-points, spin-polarised): 2.1 min on 16 vCPUs (AMD EPYC).", "r²SCAN+rVV10 single point (67 atoms, 80 k-points, spin-polarised): 2.5 min on 16 vCPUs (AMD EPYC).", "Together these used 74 vCPU-minutes."]}}